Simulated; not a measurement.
{"formula": "BaCaZr2O6", "space_group": "Imm2", "property": "Raman spectrum", "method": {"name": "harmonic modes at Γ, from force constants, Born charges and Raman tensors by perturbation theory in r²SCAN, with Placzek's formula for a powder's areas at 532 nm and 300 K, off resonance", "program": "The DFT code, with our own scripts for the modes, their symmetries and their areas", "known_error": "In our tests on 40 insulators, half of 110 measured Raman lines were met within 1.4%, and nine in ten within 7%; none of those crystals had an imaginary mode at Γ."}, "notes": ["Strongest means of largest area. Widths aren't calculated, and a narrow line may stand taller.", "A mode whose frequency is imaginary or zero has no Raman strength.", "Only a few kinds of bond are examined in naming a mode's motion, so it may also stretch others.", "Polar modes are given at their transverse frequencies, with only the Raman area that is scattered within about 15 cm⁻¹ of those. Their longitudinal and oblique waves scatter at other frequencies, and are left out of the lines, the total and the shares.", "A negative frequency is an imaginary one.", "Stability away from Γ wasn't calculated.", "The remaining notes are on the crystal's structure and ground state.", "The gap in r²SCAN is typically 20 to 30% too narrow, by our tests."], "caution": "Some of these results are doubtful; see the notes after them.", "structure": {"cell": {"a": 5.873, "b": 8.176, "c": 5.823}, "sites": [["Ba", "2a", 0, 0, 0], ["Ca", "2b", 0, 0.5, 0.0279], ["Zr", "4d", 0, 0.2506, 0.5037], ["O", "2a", 0, 0, 0.4438], ["O", "2b", 0, 0.5, 0.6095], ["O", "8e", 0.2332, 0.2955, 0.2328]], "relaxed_in": "r²SCAN", "starting_structure": "a calculated one from the Materials Project"}, "values": {"lines_allowed_by_symmetry": 27, "strongest_line_cm-1": null, "strongest_line_percent_of_area": null, "strongest_line_efficiency_1e-9_per_cm_per_sr": null, "total_efficiency_1e-9_per_cm_per_sr": null, "lines": [{"frequency_cm-1": -69, "symmetry": "B1", "area_percent_of_strongest": null, "kinetic_energy_and_motion": "O 62%, Ca 38%"}, {"frequency_cm-1": 120, "symmetry": "A2", "area_percent_of_strongest": null, "kinetic_energy_and_motion": "O 99%"}, {"frequency_cm-1": 131, "symmetry": "B1", "area_percent_of_strongest": null, "kinetic_energy_and_motion": "Ba 67%, O 17%"}, {"frequency_cm-1": 137, "symmetry": "B2", "area_percent_of_strongest": null, "kinetic_energy_and_motion": "Ba 70%, Zr 16%"}, {"frequency_cm-1": 154, "symmetry": "A1", "area_percent_of_strongest": null, "kinetic_energy_and_motion": "Ba 67%, Zr 18%"}, {"frequency_cm-1": 168, "symmetry": "B1", "area_percent_of_strongest": null, "kinetic_energy_and_motion": "O 59%, Ca 38%"}, {"frequency_cm-1": 175, "symmetry": "B2", "area_percent_of_strongest": null, "kinetic_energy_and_motion": "Ca 83%"}, {"frequency_cm-1": 201, "symmetry": "A1", "area_percent_of_strongest": null, "kinetic_energy_and_motion": "Ca 81%"}, {"frequency_cm-1": 205, "symmetry": "B2", "area_percent_of_strongest": null, "kinetic_energy_and_motion": "Zr 51%, O 47%"}, {"frequency_cm-1": 217, "symmetry": "B1", "area_percent_of_strongest": null, "kinetic_energy_and_motion": "O 53%, Zr 37%"}, {"frequency_cm-1": 232, "symmetry": "B1", "area_percent_of_strongest": null, "kinetic_energy_and_motion": "O 92%"}, {"frequency_cm-1": 237, "symmetry": "A2", "area_percent_of_strongest": null, "kinetic_energy_and_motion": "O 94%"}, {"frequency_cm-1": 237, "symmetry": "A1", "area_percent_of_strongest": null, "kinetic_energy_and_motion": "O 51%, Zr 48%"}, {"frequency_cm-1": 261, "symmetry": "A1", "area_percent_of_strongest": null, "kinetic_energy_and_motion": "O 95%"}, {"frequency_cm-1": 295, "symmetry": "A1", "area_percent_of_strongest": null, "kinetic_energy_and_motion": "O 67%, Zr 33%"}, {"frequency_cm-1": 299, "symmetry": "A2", "area_percent_of_strongest": null, "kinetic_energy_and_motion": "Zr 93%"}, {"frequency_cm-1": 310, "symmetry": "B2", "area_percent_of_strongest": null, "kinetic_energy_and_motion": "Zr 87%"}, {"frequency_cm-1": 323, "symmetry": "A1", "area_percent_of_strongest": null, "kinetic_energy_and_motion": "O 51%, Zr 49%"}, {"frequency_cm-1": 379, "symmetry": "B1", "area_percent_of_strongest": null, "kinetic_energy_and_motion": "O 97%"}, {"frequency_cm-1": 395, "symmetry": "B2", "area_percent_of_strongest": null, "kinetic_energy_and_motion": "O 96%"}, {"frequency_cm-1": 410, "symmetry": "A1", "area_percent_of_strongest": null, "kinetic_energy_and_motion": "O 99%"}, {"frequency_cm-1": 473, "symmetry": "B2", "area_percent_of_strongest": null, "kinetic_energy_and_motion": "O 99%; stretches Zr–O"}, {"frequency_cm-1": 481, "symmetry": "B1", "area_percent_of_strongest": null, "kinetic_energy_and_motion": "O 99%; stretches Zr–O"}, {"frequency_cm-1": 517, "symmetry": "A1", "area_percent_of_strongest": null, "kinetic_energy_and_motion": "O 99%; stretches Zr–O"}, {"frequency_cm-1": 529, "symmetry": "A2", "area_percent_of_strongest": null, "kinetic_energy_and_motion": "O 99%; stretches Zr–O"}, {"frequency_cm-1": 535, "symmetry": "B2", "area_percent_of_strongest": null, "kinetic_energy_and_motion": "O 100%; stretches Zr–O"}, {"frequency_cm-1": 783, "symmetry": "B2", "area_percent_of_strongest": null, "kinetic_energy_and_motion": "O 100%; stretches Zr–O"}], "optical_modes_by_where_symmetry_allows_them": {"Raman": "4A2", "Raman and infrared": "8A1 + 7B1 + 8B2"}, "mean_electronic_permittivity": 4.39}, "ground_state": {"method": "r²SCAN", "program": "dft", "energy_above_hull_meV_per_atom": 44, "magnetic_order": "none"}, "notes_on_the_results": {"notes": ["By the unsettled areas, the line of largest area above 50 cm⁻¹, at 168 cm⁻¹ and of symmetry B1, has an efficiency of 58.7 × 10⁻⁹ per cm and steradian, and 21% of the area of all the transverse lines above 50 cm⁻¹. Together, they have 282 × 10⁻⁹ per cm and steradian.", "No strongest line or area counts as a value, since the structure is unstable as calculated.", "In the vibration at 168 cm⁻¹, with the largest move of an atom taken as 0.1 Å, the first-order changes of length include −0.02 to +0.02 Å for Zr–O (2.08 to 2.13 Å long, and changing most at 2.12), −0.11 to +0.11 Å for Ca–O (2.44 to 2.47 Å long, and changing most at 2.47) and −0.09 to +0.09 Å for Ba–O (2.58 to 3.09 Å long, and changing most at 3.00).", "For the three strongest lines by the unsettled areas, the sites with at least 15% of the kinetic energy are: Ca (38%), O3 (34%) and O2 (16%) in the B1 line at 168 cm⁻¹; O1 (53%) and O3 (33%) in the B2 line at 535 cm⁻¹; O3 (99%) in the A2 line at 120 cm⁻¹. An element's sites are numbered in the structure's order.", "An imaginary frequency means that in r²SCAN the crystal would distort along that vibration. Moving the atoms along the vibration at 69i cm⁻¹ would lower the space group to Cm.", "The remaining notes are on the crystal's structure and ground state.", "Learned potentials relaxed some other structures of this formula and put them higher, and DFT didn't calculate them, so one may still be lower."]}, "run_times": {"this_property": ["r²SCAN DFPT Γ-point phonons, permittivity and Born charges with their ground state (10 atoms, 4×4×4 k-mesh, further k-points of its own for the field's response): 1.7 min on 4 vCPUs (Intel Xeon Platinum 8175M).", "r²SCAN DFPT Raman tensors and χ⁽²⁾ with their ground state (10 atoms, 3×3×3 k-mesh, 4×4×4 k-mesh for the density and further k-points of its own for the field's response): 1.8 min on 16 vCPUs (Intel Xeon).", "Together these used 36 vCPU-minutes."]}}